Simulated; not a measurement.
{"formula": "ZrSi2", "space_group": "Cmcm", "property": "surface energy and work function", "of": {"face": "(0 2 1)", "termination": "Si, with Si at 0.34 Å and Zr at 1.04 Å beneath it as cut"}, "method": {"name": "r²SCAN on a slab", "program": "dft", "known_error": "In our r²SCAN tests, work functions were 0.2 eV too low on average and up to 0.7 (37 faces of 16 crystals), and five elements' mean surface energies within 21% of measurement; compounds' are untested."}, "notes": ["The surface stress is rough: in our test on one face of a metal, it went from 0.8 to 1.9 N/m with the mesh and the thickness.", "The cut breaks 19.6 Zr–Si (2.72 to 2.82 Å), 9.8 Si–Si (2.39 to 2.60 Å) and 3.3 Zr–Zr (3.65 Å) bonds per nm², for the two new faces together.", "The slab is bare and stoichiometric. A learned potential (PET-OMat) chose its cut and starting positions, from which r²SCAN relaxed it. A reconstruction may have been missed, and no other thickness was tried."], "values": {"surface_energy_J_per_m2": 1.44, "work_function_eV": 4.82, "tensile_surface_stress_averaged_over_directions_N_per_m": 1.7, "outer_atoms_move_out_from_slab_middle_A": {"Si": 0.01}}, "measured": ["Measured on ZrSi2 (Cmcm): work function 3.95 eV."], "structure": {"cell": {"a": 3.684, "b": 14.891, "c": 3.666}, "sites": [["Zr", "4c", 0, 0.106, 0.25], ["Si", "4c", 0, 0.4484, 0.25], ["Si", "4c", 0, 0.7498, 0.25]], "relaxed_in": "r²SCAN", "starting_structure": "a measured one from the Crystallography Open Database", "slab": {"atoms": 30, "thickness_A": 16.4, "surface_cell": {"a": 3.68, "b": 8.5, "gamma": 77.5}}}, "ground_state": {"method": "r²SCAN", "program": "dft", "energy_above_hull_meV_per_atom": 0, "magnetic_order": "none"}, "run_times": {"this_property": ["The learned potential PET-OMat, screening and relaxations of candidate slabs, 3 runs (at most 112 atoms): from 27 s (1 face) to 2.1 min (14 faces) on 16 vCPUs, summing to 3.2 min.", "r²SCAN relaxation in a fixed cell, 4 runs (cell with vacuum): from 10 s (12 atoms, 100 k-points, 3 steps) to 2.8 min (30 atoms, 50 k-points, 5 steps) on 16 vCPUs (AMD EPYC), summing to 7.9 min.", "r²SCAN single point, 8 runs: from 6 s (6 atoms, 2,025 k-points) to 93 s (48 atoms, 60 k-points, cell with vacuum) on 16 vCPUs, summing to 3.5 min.", "Together these used 3.9 vCPU-hours.", "These runs were for 4 cuts of its faces together."]}}